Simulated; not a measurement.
{"formula": "In3GaN4", "space_group": "Cm", "property": "point defect", "of": {"defect": "Ga on In's site", "site": ["In", "2a", 0, 0, 0]}, "method": {"name": "DD-RSH-CAM supercell at one k-point, with the atoms relaxed from where r²SCAN left them after a search in PBEsol, and corrected for its size, with r²SCAN's changes of energy in a larger supercell of 144 atoms", "program": "VASP 6.6.1, with our DFT code for the band gap and the permittivities, and pydefect 0.10.1 for the correction", "known_error": "This sort of defect wasn't checked systematically, but donors' levels deeper than 0.1 eV were 0.4 eV from measured ones on average, and anion vacancies' 0.2 eV; those tests had no larger supercell and no relaxation in the hybrid."}, "notes": ["Those differ slightly, which adds to the error of any difference between the runs, and can by itself fail a check.", "An electron that might trap itself beside it wasn't sought. Only the nearest neighbours are listed, so longer bonds may be left out. An element's sites are numbered in the order in which the structure lists them."], "caution": "The crystal's structure or ground state is in some doubt; see the notes after the results.", "values": {"host_band_gap_eV": 0.98, "stable_charges": [0], "transition_levels": []}, "structure": {"cell": {"a": 12.681, "b": 3.449, "c": 5.992, "beta": 117.93}, "sites": [["In", "2a", 0, 0, 0], ["In", "2a", 0.2441, 0, 0.9068], ["In", "2a", 0.4888, 0, 0.4893], ["Ga", "2a", 0.7457, 0, 0.4176], ["N", "2a", 0.1947, 0, 0.2137], ["N", "2a", 0.4337, 0, 0.0975], ["N", "2a", 0.6827, 0, 0.6624], ["N", "2a", 0.9213, 0, 0.5933]], "relaxed_in": "r²SCAN", "starting_structure": "an ordered model of a disordered alloy, made by putting other elements into a structure from the Materials Project or the Crystallography Open Database and relaxing it with the learned potential PET-OMat"}, "ground_state": {"method": "r²SCAN", "program": "our DFT code", "energy_above_hull_meV_per_atom": 47, "magnetic_order": "none"}, "notes_on_the_results": {"notes": ["Charges from +2 to −2 were calculated, in a supercell of 72 atoms whose images lie 10.3 Å apart. There, at one mean-value k-point, away from Γ, VASP relaxed 69 defect structures with PBEsol, and then, with r²SCAN, the best at each charge that the defect held. A relaxation stops, often at its first step in the second functional, once it is predicted to gain under 4 meV more in the first or 8 meV in the second, and that gain is counted. One that runs out of steps may have up to 50 meV left. The size correction (after Kumagai and Oba) uses a static permittivity of 11.9 to 13.2 by axis, from our DFT code's perturbation theory with r²SCAN. That functional gives this crystal a direct gap of only 0.33 eV, so the permittivity is a rough one, from a coarse k-mesh that avoids the points of high symmetry. Each of three sites of In had its own search through the charges. The numbers here are for the site In1, on which the defect costs least in r²SCAN, to within 0.1 eV, in mid-gap.", "VASP then relaxed the perfect cell and three of the defect's structures in DD-RSH-CAM, on the same lattice. The perfect cell's atoms moved by up to 0.01 Å, which gained 0.01 eV, and the defect's structures were given the same moves beforehand. The valence-band top is the perfect cell's highest level, moved by r²SCAN's step from its k-point to the true top. The gap of 0.98 eV is DD-RSH-CAM's by our DFT code on r²SCAN's structure, plus the 0.01 eV by which relaxing widened it at the cell's k-point. DD-RSH-CAM's share of exact exchange falls from 100% at short range to 12% at long range, which is the inverse of the crystal's electronic permittivity, and is half way between at 0.4 Å.", "With r²SCAN, VASP also relaxed the states that are stable or nearly so in a larger supercell, of 144 atoms whose images lie 13.2 Å apart, and corrected them likewise. That changed their energies by −0.03 eV at 0. DD-RSH-CAM wasn't run in that cell, and its energies at those charges are given the same changes.", "The defect is neutral at every Fermi level, with no level found in the gap. No positive state was found to be stable in the gap. No negative state was found to be stable in the gap.", "Counting from the valence-band top, the study from r²SCAN's energies, in HSE06's gap of 1.0 eV, has no level in the gap.", "At a charge of 0, it has 4 N at 1.95 to 2.03 Å, where In had 4 N at 2.11 to 2.19 Å.", "The defect's own relaxation in DD-RSH-CAM gained 0.04 eV at +2, 0.01 eV at +1 and 0.01 eV at 0.", "The levels on the other sites are only for information, and are from r²SCAN's energies in the first supercell, counted from HSE06's valence-band top. On In3 it costs 0.01 eV more in mid-gap, and has no level in the gap. On In2 it costs 0.20 eV more in mid-gap, and has no level in the gap.", "The remaining notes are on the crystal's structure and ground state.", "Another structure of this formula, one from the Materials Project in space group P6_3mc, lies 26 meV per atom below the crystal.", "In r²SCAN, a gap as narrow as this crystal's is often half the real one, or less."]}, "run_times": {"this_property": ["Our DFT code, r²SCAN DFPT permittivity and Born charges with their ground state (8 atoms, 384 k-points, further k-points of its own for the field's response): 45 s on 16 vCPUs (AMD EPYC).", "Our DFT code, RPA@r²SCAN dielectric matrix at one q-point with its ground state (8 atoms, 6 k-points, 1,039 empty bands, 150 eV screening cutoff): 21 s on 16 vCPUs (AMD EPYC).", "Our DFT code, DD-RSH-CAM single point (8 atoms, 135 k-points): 55 s on 16 vCPUs (AMD EPYC).", "Our DFT code, DD-RSH-CAM's screened stand-in single point with band energies (8 atoms, 135 k-points, bands at 1 k-point): 74 s on 16 vCPUs (AMD EPYC).", "Our DFT code, r²SCAN single point (8 atoms, 80 k-points): 6 s on 4 vCPUs (Intel Xeon 6975P-C).", "Our DFT code, HSE06 single point with band energies (8 atoms, 135 k-points, bands at 1 k-point): 65 s on 16 vCPUs (AMD EPYC).", "Our DFT code, r²SCAN single point with band energies (8 atoms, 225 k-points, bands at 4 k-points): 16 s on 4 vCPUs (Intel Xeon).", "Our DFT code, r²SCAN DFPT permittivity and Born charges with their ground state (8 atoms, 80 k-points): 64 s on 16 vCPUs (AMD EPYC).", "Our DFT code, r²SCAN DFPT Γ-point phonons with their ground state (8 atoms, 80 k-points): 5.4 min on 16 vCPUs (AMD EPYC).", "pydefect, finite-size charge corrections, 70 runs: 2 to 3 s each on 4 vCPUs, summing to 2.5 min.", "Its runs, timed or not, include those on the perfect crystal, and the semilocal search for the defect's structures."]}}